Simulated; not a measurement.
{"material": "amorphous SiO₂/largely crystalline HfO₂ with an oxide layer of 75% Ta and 25% Cs", "family": "dipole layers between amorphous silica and largely crystalline hafnia", "design": {"dopant": "Ta", "codopant": "Cs", "share": 25}, "added_cations_1e14_per_cm2": {"Cs": 1.81, "Ta": 5.44}, "method": "Learned potentials made this structure. NEP89 quenched the two films, and PET-MAD relaxed them, and then, with every mass set to 25 u, melted the middle of the stack at 5000 K, held it at 3200 K for 4.5 ps, cooled it to 1400 K in 9 ps and then to 100 K, and relaxed it. r²SCAN at 500 eV (PAW, Γ point, dipole correction) then relaxed it for up to 12 steps, towards 0.12 eV/Å. Atoms tagged 0 stayed where the potentials put them, and those tagged 2 moved as one body. The undoped stacks' and crystalline oxides' values were calculated beforehand in the DFT code, with the same PAW files. A threshold shift is the vacuum step of a blank, which is the same stack with a layer of HfO₂, less this stack's.", "check_against_measurements": "This method missed its check: for six elements, differences between mean shifts were 0.32 V off, where 0.25 was allowed and predicting no change gives 0.44. That supports a large change's direction, and not its size. The other quantities are unchecked. No measured shift was compared for Cs.", "limits": "There is no silicon channel, gate metal or fixed charge, and the layer was put at the interface by hand. The potentials have no explicit long-range electrostatics. PET-MAD's energies favour large dipoles more than r²SCAN's do, so it probably exaggerates differences between layers. The slab's free faces can set its gap. The melt's height is fixed by an assumed volume for each oxide, which the added thickness mostly repeats.", "note": "This is one small glass. Its step scatters from glass to glass by 0.6 to 1.2 V, depending on the layer, so only the mean of many is a prediction. A state's shares are as the DFT code divides it among the atoms, and another division would give other shares.", "zero_of_the_shifts": "The blank only adds HfO₂ to HfO₂, which should shift nothing, yet its vacuum step lies 0.26 ± 0.05 V from that of the stack with no layer, for an unknown cause. So the zero of these shifts is unsure by about that much, and those from the blank were mostly more negative than the measured ones.", "threshold_shift_of_all_cells_V": {"mean": -0.837, "standard_error": 0.093, "cells": 128, "mean_from_the_stack_with_no_layer": -0.572}, "r2SCAN": {"vacuum_step_hafnia_less_silica_eV": -0.597, "slab_gap_eV": 3.65, "highest_filled_state_shares": {"Si": 0.0, "O": 0.95, "Hf": 0.04, "Ta": 0.01, "Cs": 0.0}, "lowest_empty_state_shares": {"Si": 0.0, "O": 0.33, "Hf": 0.04, "Ta": 0.62, "Cs": 0.0}, "threshold_shift_V": -0.67, "largest_force_left_eV_per_angstrom": 0.517, "dopants": {"Cs": {"effective_coordination_number": 6.14, "oxygen_bond_angstrom": 3.134, "share_of_its_oxygens_on_Si": 0.23, "share_of_its_oxygens_on_Hf": 0.46}, "Ta": {"effective_coordination_number": 4.94, "oxygen_bond_angstrom": 1.938, "share_of_its_oxygens_on_Si": 0.08, "share_of_its_oxygens_on_Hf": 0.68}}, "Si_O_Si_bridges": 47, "oxygens_on_one_Si": 2, "O_O_bonds": 0}, "structure_from_the_learned_potentials": {"cell_angstrom": [10.5, 10.5, 30.0], "elements": "Si O Si O O O O O O Si O O Si O O O Si O O O Si O O O Si O O O O O Si O Si Si Si Si Si Si O O O O O Si Si O O O Si O O Si O Si Si O O Si O Si O O O O Si O O O O O Si O O O O Hf O O O O Hf O O Hf O Hf Hf O O O O O Hf O Hf O Hf O Hf Hf Hf O Hf O Hf O Hf O Hf O O Hf O O Hf O Hf O O O O O O Hf Hf Hf Hf O O O O Hf O O O O O O O O O Hf O O Ta Cs O O O Ta O Ta O Ta O O O O Cs O O O O O O Ta Ta O", "tags": "110101100111101110000000111110101111000111001001001010011001101110010001122221121222121211112112111212122211222112112211121112211222222211112212111111111111111111111111", "positions_angstrom": [[8.743, 3.897, 12.609], [1.165, 2.441, 17.722], [9.562, 9.841, 6.499], [10.087, 8.608, 11.877], [8.583, 8.67, 5.891], [10.267, 3.896, 11.986], [1.926, 2.11, 12.058], [3.155, 3.699, 8.054], [9.185, 4.072, 5.794], [3.429, 5.663, 11.454], [2.657, 0.522, 9.917], [0.324, 0.402, 11.062], [7.849, 8.366, 9.63], [2.905, 9.26, 7.787], [3.783, 8.712, 10.192], [5.804, 3.622, 9.825], [2.642, 9.48, 9.339], [1.441, 1.63, 7.49], [7.373, 2.01, 5.974], [2.531, 6.176, 7.504], [7.741, 3.559, 6.425], [5.068, 5.57, 7.784], [2.299, 7.861, 5.564], [6.284, 1.317, 8.245], [1.903, 0.647, 11.378], [1.262, 3.182, 9.814], [9.119, 9.383, 9.592], [4.906, 5.115, 11.88], [6.887, 0.217, 12.483], [8.574, 0.166, 7.516], [6.496, 9.221, 12.065], [7.752, 3.458, 8.081], [3.592, 8.667, 11.8], [6.855, 2.574, 9.129], [6.02, 4.047, 11.4], [7.198, 1.692, 11.98], [7.122, 0.737, 6.989], [2.515, 6.272, 5.887], [0.587, 4.054, 7.51], [8.432, 4.535, 14.055], [5.885, 2.646, 12.233], [3.422, 5.73, 9.854], [2.121, 0.061, 5.586], [1.067, 1.28, 5.921], [8.876, 7.555, 12.083], [4.037, 5.784, 5.41], [10.129, 0.573, 5.587], [1.205, 8.829, 9.753], [3.575, 5.255, 8.338], [0.416, 9.106, 7.011], [7.581, 4.518, 11.604], [7.108, 8.424, 6.59], [9.469, 6.538, 13.136], [5.492, 5.781, 6.224], [1.964, 9.177, 6.461], [6.632, 9.062, 10.453], [4.991, 8.918, 12.553], [1.657, 3.068, 8.226], [7.347, 8.009, 8.15], [1.238, 3.472, 11.42], [8.38, 7.124, 10.565], [6.373, 9.893, 6.431], [3.142, 7.126, 12.145], [2.232, 4.674, 11.898], [10.418, 9.431, 10.534], [0.985, 2.749, 5.212], [1.237, 5.369, 5.338], [7.588, 1.834, 10.389], [6.233, 7.219, 5.958], [6.572, 4.59, 5.898], [0.334, 4.105, 5.909], [7.537, 8.207, 12.774], [8.049, 0.34, 16.239], [2.331, 8.156, 22.968], [0.568, 3.223, 24.783], [4.08, 7.043, 23.254], [5.826, 5.636, 22.769], [0.557, 1.415, 21.079], [4.06, 6.219, 20.993], [7.584, 0.416, 24.72], [5.738, 10.492, 20.712], [4.076, 3.227, 24.781], [0.575, 0.414, 24.726], [4.074, 1.792, 23.256], [0.309, 8.384, 17.502], [0.58, 7.04, 23.261], [9.352, 5.432, 20.645], [7.572, 3.226, 24.779], [7.544, 1.534, 21.126], [7.606, 9.466, 20.793], [0.391, 9.412, 20.334], [5.466, 9.384, 16.73], [9.322, 4.376, 24.356], [6.14, 1.217, 18.906], [7.564, 2.892, 19.467], [2.318, 0.38, 22.771], [9.263, 0.201, 20.645], [9.019, 8.224, 15.326], [6.209, 0.64, 16.896], [2.322, 4.375, 24.356], [2.391, 10.243, 20.693], [5.824, 2.907, 22.961], [2.206, 5.383, 20.656], [4.073, 5.667, 24.722], [0.57, 1.789, 23.254], [4.086, 8.475, 24.783], [7.477, 7.977, 19.389], [0.652, 6.827, 21.128], [5.825, 4.377, 24.35], [7.58, 8.476, 24.78], [5.831, 8.159, 22.959], [5.907, 5.429, 20.695], [7.673, 4.294, 20.935], [9.323, 5.636, 22.775], [4.044, 2.45, 19.169], [5.575, 8.9, 19.226], [9.333, 9.628, 24.352], [9.334, 8.157, 22.967], [5.764, 1.888, 15.37], [10.053, 5.713, 15.97], [4.11, 9.482, 21.234], [0.585, 8.472, 24.788], [4.259, 3.912, 17.574], [2.098, 0.9, 16.892], [0.471, 2.79, 19.528], [7.575, 1.792, 23.25], [5.833, 9.625, 24.351], [9.344, 6.977, 19.281], [5.517, 3.648, 19.922], [5.828, 0.383, 22.769], [7.571, 5.668, 24.728], [7.58, 7.043, 23.255], [4.077, 0.416, 24.724], [2.321, 2.904, 22.971], [9.329, 0.382, 22.764], [2.316, 5.631, 22.773], [2.615, 8.566, 19.293], [8.491, 9.313, 18.296], [9.346, 4.005, 19.114], [7.506, 6.813, 21.126], [0.574, 5.664, 24.733], [2.332, 9.625, 24.356], [4.169, 1.474, 17.27], [9.322, 2.91, 22.962], [8.736, 6.274, 14.974], [1.958, 7.092, 15.068], [2.546, 9.872, 12.241], [2.88, 9.462, 16.832], [2.67, 2.192, 15.336], [0.736, 7.76, 19.185], [0.476, 4.273, 21.009], [9.401, 9.525, 16.596], [1.639, 6.142, 18.877], [4.301, 2.944, 15.85], [5.001, 4.663, 15.37], [0.347, 0.146, 16.155], [6.909, 3.806, 17.619], [6.374, 6.239, 18.84], [9.493, 2.81, 15.946], [4.348, 6.805, 17.254], [7.13, 6.193, 16.068], [4.204, 1.507, 21.023], [2.587, 0.804, 19.046], [8.446, 2.294, 12.805], [9.229, 1.521, 19.16], [4.136, 8.527, 17.865], [5.824, 5.269, 17.087], [2.537, 3.562, 19.838]]}, "structure_after_r2SCAN": {"cell_angstrom": [10.5, 10.5, 30.0], "elements": "Si O Si O O O O O O Si O O Si O O O Si O O O Si O O O Si O O O O O Si O Si Si Si Si Si Si O O O O O Si Si O O O Si O O Si O Si Si O O Si O Si O O O O Si O O O O O Si O O O O Hf O O O O Hf O O Hf O Hf Hf O O O O O Hf O Hf O Hf O Hf Hf Hf O Hf O Hf O Hf O Hf O O Hf O O Hf O Hf O O O O O O Hf Hf Hf Hf O O O O Hf O O O O O O O O O Hf O O Ta Cs O O O Ta O Ta O Ta O O O O Cs O O O O O O Ta Ta O", "tags": "110101100111101110000000111110101111000111001001001010011001101110010001122221121222121211112112111212122211222112112211121112211222222211112212111111111111111111111111", "positions_angstrom": [[8.891, 3.554, 12.69], [2.298, 1.449, 17.861], [9.562, 9.841, 6.499], [10.161, 8.173, 11.859], [8.583, 8.67, 5.891], [10.32, 3.63, 11.894], [1.926, 1.894, 12.086], [3.155, 3.699, 8.054], [9.185, 4.072, 5.794], [3.477, 5.481, 11.479], [2.615, 0.341, 9.976], [0.332, 0.079, 11.223], [7.848, 8.176, 9.659], [2.905, 9.26, 7.787], [3.78, 8.547, 10.219], [5.922, 3.588, 9.924], [2.641, 9.321, 9.362], [1.441, 1.63, 7.49], [7.373, 2.01, 5.974], [2.531, 6.176, 7.504], [7.741, 3.559, 6.425], [5.068, 5.57, 7.784], [2.299, 7.861, 5.564], [6.284, 1.317, 8.245], [1.906, 0.409, 11.453], [1.322, 3.046, 9.807], [9.118, 9.197, 9.684], [4.937, 4.925, 11.974], [6.911, -0.018, 12.392], [8.574, 0.166, 7.516], [6.535, 8.961, 12.085], [7.752, 3.458, 8.081], [3.629, 8.464, 11.838], [6.902, 2.539, 9.143], [6.092, 3.87, 11.536], [7.251, 1.455, 11.918], [7.122, 0.737, 6.989], [2.515, 6.272, 5.887], [0.587, 4.054, 7.51], [9.002, 3.903, 14.253], [5.941, 2.403, 12.242], [3.477, 5.628, 9.885], [2.121, 0.061, 5.586], [1.067, 1.28, 5.921], [8.877, 7.202, 12.08], [4.037, 5.784, 5.41], [10.129, 0.573, 5.587], [1.212, 8.629, 9.731], [3.575, 5.255, 8.338], [0.416, 9.106, 7.011], [7.625, 4.314, 11.912], [7.108, 8.424, 6.59], [9.395, 6.059, 13.048], [5.492, 5.781, 6.224], [1.964, 9.177, 6.461], [6.596, 8.787, 10.477], [5.037, 8.659, 12.6], [1.657, 3.068, 8.226], [7.347, 8.009, 8.15], [1.308, 3.266, 11.412], [8.347, 6.873, 10.532], [6.373, 9.893, 6.431], [3.172, 6.925, 12.179], [2.309, 4.452, 11.901], [10.44, 9.134, 10.604], [0.985, 2.749, 5.212], [1.237, 5.369, 5.338], [7.636, 1.713, 10.341], [6.233, 7.219, 5.958], [6.572, 4.59, 5.898], [0.334, 4.105, 5.909], [7.613, 7.979, 12.782], [9.324, -0.429, 16.583], [3.547, 7.044, 23.19], [1.784, 2.111, 25.005], [5.296, 5.931, 23.476], [7.041, 4.524, 22.991], [1.788, 0.348, 21.299], [5.27, 5.144, 21.234], [8.8, -0.696, 24.942], [6.963, 9.429, 20.922], [5.292, 2.115, 25.003], [1.79, -0.698, 24.948], [5.289, 0.68, 23.478], [1.45, 7.399, 17.696], [1.796, 5.928, 23.483], [10.567, 4.369, 20.853], [8.787, 2.114, 25.001], [8.76, 0.452, 21.344], [8.84, 8.392, 20.976], [1.596, 8.358, 20.547], [6.692, 8.398, 16.893], [10.538, 3.263, 24.578], [7.342, 0.176, 19.128], [8.792, 1.836, 19.682], [3.534, -0.733, 22.993], [10.486, -0.849, 20.893], [10.036, 7.53, 15.406], [7.419, -0.352, 17.114], [3.538, 3.263, 24.578], [3.616, 9.223, 20.884], [7.039, 1.795, 23.183], [3.41, 4.35, 20.855], [5.288, 4.554, 24.944], [1.786, 0.677, 23.476], [5.302, 7.363, 25.005], [8.681, 6.918, 19.589], [1.864, 5.767, 21.332], [7.041, 3.264, 24.572], [8.795, 7.363, 25.003], [7.046, 7.047, 23.181], [7.118, 4.354, 20.933], [8.895, 3.218, 21.148], [10.539, 4.523, 22.997], [5.257, 1.419, 19.392], [6.792, 7.888, 19.408], [10.549, 8.516, 24.574], [10.549, 7.045, 23.19], [6.963, 0.871, 15.559], [11.14, 4.973, 15.531], [5.322, 8.428, 21.412], [1.8, 7.36, 25.01], [5.483, 2.928, 17.804], [3.282, -0.069, 17.062], [1.685, 1.733, 19.714], [8.791, 0.679, 23.472], [7.048, 8.513, 24.573], [10.549, 5.939, 19.495], [6.736, 2.576, 20.162], [7.043, -0.729, 22.991], [8.787, 4.556, 24.95], [8.795, 5.93, 23.477], [5.292, -0.696, 24.946], [3.537, 1.791, 23.193], [10.544, -0.73, 22.986], [3.532, 4.519, 22.995], [3.808, 7.569, 19.458], [9.596, 8.227, 18.41], [10.559, 2.959, 19.318], [8.718, 5.733, 21.34], [1.79, 4.552, 24.955], [3.547, 8.513, 24.578], [5.386, 0.492, 17.479], [10.538, 1.798, 23.185], [9.591, 5.622, 15.017], [3.331, 5.884, 15.372], [2.615, 9.676, 12.302], [4.096, 8.49, 16.996], [3.888, 1.252, 15.523], [1.929, 6.744, 19.366], [1.697, 3.212, 21.199], [10.57, 8.634, 16.794], [2.842, 5.126, 19.068], [5.534, 1.947, 16.061], [6.238, 3.682, 15.604], [1.57, -0.83, 16.318], [8.124, 2.8, 17.836], [7.529, 5.193, 19.093], [10.796, 1.966, 15.636], [5.555, 5.827, 17.456], [8.316, 5.351, 16.433], [5.38, 0.42, 21.218], [3.736, -0.179, 19.224], [8.54, 1.959, 12.723], [10.458, 0.452, 19.396], [5.337, 7.552, 18.04], [7.028, 4.261, 17.341], [3.754, 2.539, 20.022]]}, "run_times": ["melt and quench of 2 cells with the learned potential PET-MAD, 64 runs (168 atoms): 2,110 to 6,771 s each on 4 vCPUs (AMD EPYC, Intel Xeon).", "r²SCAN relaxation, 128 runs (168 atoms): 144 to 1,174 s each on 16 vCPUs (AMD EPYC, Intel Xeon).", "HSE06 single point, 4 runs (168 atoms): 467 to 1,101 s each on 16 vCPUs (AMD EPYC)."]}